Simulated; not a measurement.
{"formula": "Ga4SnS7", "space_group": "Pc", "property": "point defect", "of": {"defect": "Ga vacancy", "site": ["Ga", "2a", 0.5044, 0.0726, 0.0022]}, "method": {"name": "HSE06 supercell at one k-point, with the atoms held where r²SCAN left them after a search in PBEsol, and corrected for its size", "program": "VASP 6.6.1, with our DFT code for the band gap and the permittivities, and pydefect 0.10.1 for the correction", "known_error": "This sort of defect wasn't checked systematically, but donors' levels deeper than 0.1 eV were 0.3 eV from measured ones on average, and anion vacancies' 0.5 eV; it binds localised holes less deeply than our study in r²SCAN, by up to 2 eV in the widest gaps."}, "notes": ["Only the nearest neighbours are listed, so longer bonds may be left out.", "The remaining notes are on the crystal's structure and ground state.", "The gap in r²SCAN is typically 20 to 30% too narrow, by our tests."], "caution": "Some of these results are doubtful; see the notes after them.", "values": {"host_band_gap_eV": 3.24, "stable_charges": null, "transition_levels": [{"charges": "+3/+1", "above_valence_band_eV": null, "below_conduction_band_eV": null}, {"charges": "+1/-1", "above_valence_band_eV": null, "below_conduction_band_eV": null}, {"charges": "-1/-3", "above_valence_band_eV": 1.79, "below_conduction_band_eV": 1.45}]}, "structure": {"cell": {"a": 7.31, "b": 6.42, "c": 12.515, "beta": 106.36}, "sites": [["Ga", "2a", 0, 0.0605, 0], ["Ga", "2a", 0.2491, 0.4251, 0.508], ["Ga", "2a", 0.3703, 0.2469, 0.2424], ["Ga", "2a", 0.5044, 0.0726, 0.0022], ["Sn", "2a", 0.8489, 0.3677, 0.1984], ["S", "2a", 0.0916, 0.0642, 0.1915], ["S", "2a", 0.2163, 0.2435, 0.9294], ["S", "2a", 0.3629, 0.4198, 0.6924], ["S", "2a", 0.4771, 0.2628, 0.4367], ["S", "2a", 0.6029, 0.0608, 0.1935], ["S", "2a", 0.7325, 0.2586, 0.9565], ["S", "2a", 0.9626, 0.2702, 0.4358]], "relaxed_in": "r²SCAN", "starting_structure": "a measured one from the Crystallography Open Database"}, "ground_state": {"method": "r²SCAN", "program": "our DFT code", "energy_above_hull_meV_per_atom": 0, "magnetic_order": "none"}, "notes_on_the_results": {"notes": ["Charges from +3 to −3 were calculated, in a supercell of 48 atoms whose images lie 9.7 Å apart. There, at one mean-value k-point, away from Γ, VASP relaxed 51 defect structures with PBEsol, and then, with r²SCAN, the best at each charge that the defect held. A relaxation stops, often at its first step in the second functional, once it is predicted to gain under 4 meV more in the first or 8 meV in the second, and that gain is counted. One that runs out of steps may have up to 50 meV left. The size correction (after Kumagai and Oba) uses a static permittivity of 8 to 21 by axis. Of three sites it is on the one that is lowest at a charge of −3, by 0.15 and 0.37 eV in PBEsol. Its other charges were started only there, and on another site its levels may differ. Of the four sites that Ga has, only three were calculated.", "VASP then ran HSE06 on eight of the defect's structures and on the perfect cell, with the atoms held. Those are the states that were stable in r²SCAN or might become so, and the hybrid hasn't tested any other charge. The valence-band top is the perfect cell's highest level, moved by r²SCAN's step from its k-point to the true top, and the gap of 3.2 eV is HSE06's by our DFT code. These values leave out spin–orbit coupling, which hardly changes the ground state's gap.", "A hybrid can put a charge's structures and spins in another order than r²SCAN does, and tends to favour bonds between anions. So any other one that r²SCAN had relaxed was to be repeated too, if by r²SCAN's differences of energy it would come within 0.2 eV of being stable in HSE06, or within 0.8 eV where it has more such bonds than r²SCAN's choice. That added two runs, at a charge of +1 and −1. For the charge of −1, another structure lies 0.10 eV below the first one that HSE06 ran, and takes its place. r²SCAN had put it about as low as its own choice.", "The level (−1/−3) lies 1.79 eV above the valence-band top and 1.45 eV below the conduction-band bottom. It takes more than one electron at once, but there the charge −2 lies 0.08 eV higher, so near that a negative U isn't shown.", "At a charge of −3, its 4 nearest S (at first 2.25 to 2.32 Å away) move by up to 0.1 Å outwards and 0.1 Å inwards. At a charge of −1, one Sn atom nearby moves 1.4 Å, and then has 3 S at 2.48 to 3.00 Å, and two S have formed a bond of 2.08 Å. At a charge of +1, one S atom nearby moves 1.3 Å towards the site, and then has 1 S at 2.11 Å and 1 Ga at 2.36 Å, while 2 other S atoms move 0.7 to 0.9 Å, and 4 atoms have between them formed 2 S–S bonds of 2.11 Å. At a charge of +3, one S atom nearby moves 2.3 Å, into the empty site, and then has 2 S at 2.11 Å, and 5 atoms have between them formed 3 S–S bonds of 2.10 to 2.19 Å.", "With self-interaction taken out, the study in r²SCAN traps a hole 1.91 eV from the valence-band top, at a charge of −2. Methods can differ by half an eV or more on such a carrier, even on one structure.", "At a charge of +3 and +1 at least one starting structure didn't settle, or rearranged the whole cell, and is left out. At a charge of −1 or above, the vacancy's holes can bond the anions around it in many ways. So further starting structures brought those anions together, or moved one towards the empty site. The most promising new structures, if any, were also relaxed in r²SCAN, and count where it finds them clearly lower. A still lower one isn't ruled out.", "In the study in r²SCAN, the last hole at a charge of +3 is bound hardly more deeply, if at all, than one that traps itself in the perfect crystal, which gains perhaps 0.30 eV with its self-interaction avoided. So it may belong or pass to the host, and that charge may not be stable. HSE06 often makes so wide a gap too narrow, by a few tenths of an eV or, in the widest, by over 2 eV, so levels may lie further from one edge or both than is given, and one just inside the true gap may be missed.", "Separate calculations, on this crystal or similar ones, suggest that, at a charge of +3, +1 or 0, the vacancy may have a lower structure than this search found. So the values that this is estimated to change most aren't given, and others may be off by some tenths of an eV. The other values and notes are for the structures that were found, which may persist behind a barrier that wasn't calculated.", "At one or more charges, the potentials at the distant atoms, on which the correction for the supercell's size is aligned, disagree among themselves. So that correction is unusually uncertain there, and the values that it's likeliest to spoil aren't given."]}, "run_times": {"this_property": ["Our DFT code, r²SCAN single point (24 atoms, 24 k-points): 23 s on 4 vCPUs (AMD EPYC).", "Our DFT code, HSE06 single point with band energies (24 atoms, 24 k-points, bands at 2 k-points): 3.1 min on 32 vCPUs (AMD EPYC).", "Our DFT code, r²SCAN single point with band energies (24 atoms, 36 k-points, bands at 4 k-points): 13 s on 16 vCPUs (AMD EPYC).", "Our DFT code, r²SCAN DFPT Γ-point phonons, permittivity and Born charges with their ground state (24 atoms, 36 k-points, further k-points of its own for the field's response): 2.8 min on 16 vCPUs (AMD EPYC).", "pydefect, finite-size charge corrections, 76 runs: 2 to 4 s each on 4 vCPUs, summing to 3.0 min.", "Its runs, timed or not, include those on the perfect crystal, and the semilocal search for the defect's structures."]}}